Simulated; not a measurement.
{"formula": "Mg6Pt2Au", "space_group": "P-3m1", "property": "Bader charges", "method": {"name": "r²SCAN, with Bader's analysis of the density", "program": "our DFT code", "known_error": "In our tests on over 100 crystals, our DFT code's and VASP's mean charges of an element differed by 0.01 e in the median, and by about 0.3 e at most, in perchlorates, where our DFT code's match a calculation with all the electrons."}, "notes": ["Sites are numbered by element in the order of the structure's list, and are given only where an element's atoms differ by 0.05 e or more.", "A Bader charge is not an oxidation state: in a salt it's usually smaller, and in an alloy it also counts how the atoms share the space.", "Our own script averages the atoms' charges, and gives any maximum of the density on a bond between two like atoms of a non-metal or metalloid to those atoms.", "Electrons between the atoms, as in an electride, count as an atom's unless the density has a maximum there.", "The values leave out spin–orbit coupling."], "values": {"mean_charges_e": {"Mg": 1.53, "Pt": -3.47, "Au": -2.27}, "charges_of_unlike_sites_e": {"Mg1": 1.52, "Mg2": 1.57, "Mg3": 1.51}, "mean_basin_volumes_Å3": {"Mg": 6.5, "Pt": 44.4, "Au": 34.6}}, "structure": {"cell": {"a": 4.58, "c": 8.922}, "sites": [["Mg", "2c", 0, 0, 0.294], ["Mg", "2d", "1/3", "2/3", 0.0939], ["Mg", "2d", "1/3", "2/3", 0.429], ["Pt", "2d", "1/3", "2/3", 0.7266], ["Au", "1a", 0, 0, 0]], "relaxed_in": "r²SCAN", "starting_structure": "a calculated one from the Alexandria database"}, "ground_state": {"method": "r²SCAN", "program": "our DFT code", "energy_above_hull_meV_per_atom": 66, "magnetic_order": "none"}, "run_times": {"this_property": ["Our DFT code, r²SCAN single point with Bader charges (9 atoms, 726 k-points): 26 s on 4 vCPUs (AMD EPYC)."]}}